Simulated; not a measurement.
{"formula": "Mg5Pd4Sn", "space_group": "P4/mmm", "property": "Bader charges", "method": {"name": "r²SCAN, with Bader's analysis of the density", "program": "our DFT code", "known_error": "In our tests on over 100 crystals, our DFT code's and VASP's mean charges of an element differed by 0.01 e in the median, and by about 0.3 e at most, in perchlorates, where our DFT code's match a calculation with all the electrons."}, "notes": ["Sites are numbered by element in the order of the structure's list, and are given only where an element's atoms differ by 0.05 e or more.", "A Bader charge is not an oxidation state: in a salt it's usually smaller, and in an alloy it also counts how the atoms share the space.", "Our own script averages the atoms' charges, and gives any maximum of the density on a bond between two like atoms of a non-metal or metalloid to those atoms.", "Electrons between the atoms, as in an electride, count as an atom's unless the density has a maximum there.", "The values leave out spin–orbit coupling."], "values": {"mean_charges_e": {"Mg": 1.57, "Pd": -1.71, "Sn": -1.01}, "charges_of_unlike_sites_e": {"Pd1": -1.6, "Pd2": -1.81}, "mean_basin_volumes_Å3": {"Mg": 5.9, "Pd": 27.1, "Sn": 34.4}}, "structure": {"cell": {"a": 3.127, "c": 17.622}, "sites": [["Mg", "1a", 0, 0, 0], ["Mg", "2g", 0, 0, 0.1819], ["Mg", "2g", 0, 0, 0.3646], ["Pd", "2h", 0.5, 0.5, 0.0902], ["Pd", "2h", 0.5, 0.5, 0.2739], ["Sn", "1d", 0.5, 0.5, 0.5]], "relaxed_in": "r²SCAN", "starting_structure": "a calculated one from the Alexandria database"}, "ground_state": {"method": "r²SCAN", "program": "our DFT code", "energy_above_hull_meV_per_atom": 23, "magnetic_order": "none"}, "run_times": {"this_property": ["Our DFT code, r²SCAN single point with Bader charges (10 atoms, 484 k-points): 18 s on 4 vCPUs (AMD EPYC)."]}}